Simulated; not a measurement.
{"formula": "BiSeBr", "space_group": "Pnma", "property": "refractive index and optical absorption", "method": {"name": "r²SCAN with spin–orbit coupling, by independent particles, with the shift that would give HSE06's gap without the coupling, and without excitons, local fields or phonons", "program": "dft", "known_error": "In our tests it missed 15 measured gaps of compounds of Tl, Pb or Bi by 0.4 eV on average, mostly too low, and eight refractive indices were 4% too high."}, "notes": ["Each transition is smeared by 0.1 eV, which limits how well an onset is placed.", "Local fields would lower the index and the absorption most for light polarised perpendicular to its chains.", "The remaining notes are on the crystal's structure and ground state.", "Without spin–orbit coupling, the gap in r²SCAN+rVV10 of a compound of Pb, Bi or Po can be far wider than the real one, as it is in PbTe and Bi₂Te₃.", "With spin–orbit coupling a gap in r²SCAN+rVV10 is usually too narrow, so it needn't be nearer the real one than the gap without."], "caution": "Some of these results are doubtful; see the notes after them.", "structure": {"cell": {"a": 8.295, "b": 4.114, "c": 10.473}, "sites": [["Bi", "4c", 0.1305, 0.25, 0.1336], ["Se", "4c", 0.3191, 0.25, 0.4513], ["Br", "4c", 0.0204, 0.25, 0.6863]], "relaxed_in": "r²SCAN+rVV10", "starting_structure": "a calculated one from the Materials Project"}, "values": {"refractive_index_at_long_wavelengths": 3.05, "electronic_permittivity": 9.27, "refractive_index_at_589_nm": 3.73, "refractive_index_at_589_nm_by_polarisation": {"along a": 3.43, "along b": 4.07, "along c": 3.68}, "birefringence_at_long_wavelengths": 0.319, "birefringence_at_589_nm": 0.645, "abbe_number": null, "onset_of_direct_absorption_at_1_per_μm_eV": 1.76, "onset_above_band_gap_eV": 0.27, "onset_of_direct_absorption_at_10_per_μm_eV": 2.29, "direct_absorption_at_589_nm_per_μm": 6.1, "efficiency_of_an_ideal_solar_cell_0.5_μm_thick_by_direct_absorption_percent": 23.5}, "ground_state": {"method": "r²SCAN+rVV10", "program": "dft", "energy_above_hull_meV_per_atom": 0, "magnetic_order": "none"}, "notes_on_the_results": {"notes": ["Every transition is moved up by 0.37 eV, which without the coupling would make the least direct gap 2.36 eV, as in HSE06. The coupling narrows r²SCAN's least direct gap by 0.76 eV, to 1.24 eV, which the shift makes 1.61 eV. It narrows r²SCAN's band gap by 0.71 eV, and the same change turns the 2.20 eV in HSE06 into 1.49 eV.", "The absorption at 589 nm is rough: near that height above the edge, a sum on this k-mesh without the coupling is up to 30% off the converged absorption. The absorption that is given below without the coupling is the converged one.", "Some polarisation reaches 1 per μm at 1.72 eV, and at 1.84 eV all of them do, a spread of 0.12 eV. By axis, it is first reached at 1.84 eV along a, 1.74 eV along b and 1.72 eV along c.", "Up to 9 eV, the mean ε₂, smoothed, has peaks of 13 at 3.5 eV and 12 at 5.0 eV.", "Light of 589 nm lies above the direct gap, so the index there is the real part of a complex one, which we haven't tested and which can change fast with the wavelength. The mean index rises by 0.2945 from 656 to 486 nm, for an Abbe number of 9.3, which doesn't count, since the crystal absorbs at or near those wavelengths.", "Sunlight (AM1.5G) offers 29.4 mA/cm² above the band gap of 1.49 eV, of which a film 500 nm thick on a mirror, with no reflection at its front, absorbs 21.6 by direct transitions. With only the radiative loss of a perfect absorber with that gap, a film's efficiency would be 23.5%.", "Without the coupling, by the same functional and shift, absorption would reach 1 per μm at 2.41 eV, which is 0.21 eV above its band gap of 2.20 eV; the spread between polarisations would be 0.31 eV; the index at 589 nm would be 3.28; a film's efficiency would be 12.7%."]}, "run_times": {"this_property": ["r²SCAN single point, 2 runs (12 atoms): 10 s (36 k-points) and 19 s (120 k-points) on 4 vCPUs (AMD EPYC).", "r²SCAN single point with band energies (12 atoms, 36 k-points, bands at 68 k-points): 9 s on 16 vCPUs (AMD EPYC).", "r²SCAN single point with band energies, 3 runs (12 atoms, 36 k-points): from 13 s (bands at 10 k-points) to 21 s (bands at 45 k-points) on 4 vCPUs (AMD EPYC), summing to 48 s.", "HSE06 single point with band energies (12 atoms, 32 k-points, bands at 3 k-points): 31 s on 16 vCPUs (AMD EPYC).", "r²SCAN+SOC single point with band energies (12 atoms, 36 k-points, with a search for the band edges over many further k-points): 14 s on 16 vCPUs (AMD EPYC).", "r²SCAN+SOC single point with independent-particle optics (12 atoms, 72 k-points, 1,944-point k-mesh for the optics, 126 empty bands): 34 min on 32 vCPUs (AMD EPYC).", "r²SCAN single point with independent-particle optics (12 atoms, 72 k-points, 1,944-point k-mesh for the optics, 63 empty bands): 2.5 min on 16 vCPUs (AMD EPYC).", "r²SCAN single point with independent-particle optics (12 atoms, 60 k-points, 63 empty bands): 4.9 min on 4 vCPUs (AMD EPYC).", "Together these used 19 vCPU-hours."]}}